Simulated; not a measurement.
{"formula": "PdSb2F12", "space_group": "P-1", "property": "large polarons", "method": {"name": "r²SCAN+rVV10, by Fröhlich's model and Feynman's solution of it, from the band masses, the Born charges and the vibrations at Γ, with the response to a field in r²SCAN", "program": "dft", "known_error": "In our tests on six simple semiconductors and halides, the electrons' coupling lay within 20% of the value that follows from measurements in five (listed by Devreese, arXiv:cond-mat/0004497) and was half of it in CuCl (whose measured phonon we took from memory), and holes, edges of d or f bands and compounds of Pb, Bi or Po weren't tested."}, "notes": ["Spin–orbit coupling is left out. Where an edge is made of the levels of Sb, other than s levels, it can change that carrier's mass severalfold, and the other values change with the mass.", "Masses are in electron masses, at the polar phonons' energy from each band edge, and α is the Fröhlich coupling. The model leaves out short-range forces, which can trap a carrier whatever its α.", "Here k is in the reciprocal vectors of the cell that is given."], "caution": "Some of these results are doubtful; see the notes after them.", "values": {"electron_frohlich_coupling": 9.09, "electron_polaron_binding_meV": null, "electron_polaron_mass_m_e": null, "hole_frohlich_coupling": 15.0, "hole_polaron_binding_meV": null, "hole_polaron_mass_m_e": null, "mean_longitudinal_polar_phonon_meV": 46}, "structure": {"cell": {"a": 5.03, "b": 5.218, "c": 8.489, "alpha": 77.72, "beta": 87.86, "gamma": 70.39}, "sites": [["Pd", "1a", 0, 0, 0], ["Sb", "2i", 0.2307, 0.5333, 0.7255], ["F", "2i", 0.1476, 0.249, 0.2703], ["F", "2i", 0.1584, 0.2784, 0.6251], ["F", "2i", 0.1769, 0.295, 0.9353], ["F", "2i", 0.2924, 0.7576, 0.8764], ["F", "2i", 0.3139, 0.7619, 0.5463], ["F", "2i", 0.3881, 0.6767, 0.2255]], "relaxed_in": "r²SCAN+rVV10", "starting_structure": "a guess, made by putting other elements into another crystal's structure, and relaxing or resizing it with learned potentials"}, "ground_state": {"method": "r²SCAN+rVV10", "program": "dft", "energy_above_hull_meV_per_atom": 49, "magnetic_order": "none"}, "notes_on_the_results": {"notes": ["ε∞ is 2.53 and ε₀ is 4.52, and 1/ε∞ − 1/ε₀, as a mean over directions, is 0.173. The longitudinal polar modes that screen most lie between 31 and 88 meV.", "Electrons, at a point near k = (0.3, 0.5, −0.17): the conductivity mass is 6.5, and α uses ⟨√m⟩² = 8.7. Summed over the polar modes, α is 9.09, and with a mean phonon of 46 meV the length √(ħ/2mω) is 3.1 Å. The polaron is bound by 531 meV, and its mass is 930. With the band's anisotropy, the coupling adds to the polaron's mass, to first order, as α = 14.02 would in a round band. By direction and band, the masses run from about 2.2 to 36 or more, so one mass stands for them only roughly. The polaron's binding and mass count as no value, since so strongly coupled a carrier may well trap itself and hop, which a large polaron's model doesn't describe. Many carriers would lie further from the edge than the band was followed, so the conductivity mass and the polaron's mass are rough.", "Holes, at the zone-boundary point k = (0, 0, 0.5): the conductivity mass is 17, and α uses ⟨√m⟩² = 22. Summed over the polar modes, α is 15.00, and with a mean phonon of 47 meV the length √(ħ/2mω) is 1.9 Å. The polaron is bound by 1250 meV, and its mass is 28000. With the band's anisotropy, the coupling adds to the polaron's mass, to first order, as α = 23.23 would in a round band. By direction and band, the masses run from about 4.1 to 130 or more, so one mass stands for them only roughly. The polaron's binding and mass count as no value, since so strongly coupled a carrier may well trap itself and hop, which a large polaron's model doesn't describe. Many carriers would lie further from the edge than the band was followed, so the conductivity mass and the polaron's mass are rough.", "Each band within 0.12 eV of an edge is calculated out to 0.4 Å⁻¹ from it, and interpolated smoothly between the calculated directions. The conductivity mass is from the carriers' mean squared speed in those bands, by Boltzmann's weights. Their kT is set to two fifths of the phonons' energy, so that a parabolic band's current would be carried at that energy.", "For the coupling and the range of masses, a band is taken as a parabola in each direction, which understates α and the polaron's mass where it flattens further out. Where it doesn't reach the phonons' energy, the parabola is fitted where it comes nearest to that, and is rough. In the coupling, a split-off band counts by its Boltzmann factor at 300 K, or is left out if it's over 0.04 eV away and flat in some direction. A polaron's mass is the conductivity mass times the factor that Feynman's whole solution gives for the ellipsoid that best fits its band.", "With so narrow a calculated gap, ε∞ and a light band's mass can be far off, and the polarons' values with them.", "The remaining notes are on the crystal's structure and ground state.", "The crystal lies 49 meV per atom above another structure of this formula, one from our own calculations in space group R-3.", "In our tests on compounds of Rh, Ir, Pd, Pt or Au with oxygen or a halogen, so narrow a gap in r²SCAN+rVV10 was typically 45 to 65% narrower than HSE06's, which may itself be too wide."]}, "run_times": {"this_property": ["r²SCAN+rVV10 finite-difference Γ-point phonons with their ground state (15 atoms, 120 k-points): 3.5 min on 16 vCPUs (AMD EPYC).", "r²SCAN DFPT permittivity and Born charges with their ground state (15 atoms, 120 k-points, further k-points of its own for the field's response): 40 s on 16 vCPUs (AMD EPYC).", "r²SCAN+rVV10 single point with band energies, 3 runs (15 atoms, 120 k-points): from 8 s (bands at 1 k-point) to 22 s (bands at 393 k-points) on 16 vCPUs (AMD EPYC), summing to 48 s.", "Together these used 79 vCPU-minutes."]}}